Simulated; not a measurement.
{"material": "amorphous Y₀.₉Al₀.₁O₁.₅ on GaN", "family": "amorphous insulators on GaN and silicon carbide", "design": {"channel": "GaN", "host": "Y", "guest": "Al", "share": 0.1, "nitrogen": 0}, "what": "one periodic stack of amorphous Y₀.₉Al₀.₁O₁.₅ and GaN(0001), with two interfaces", "formula": "Al4Ga120Y38H18N120O72", "method": "Quenched from the melt with the learned potential PET-MAD, and partly relaxed in r²SCAN with the channel's inner planes held. The barriers use this stack's line-up, HSE06 edges for the channel, and dielectric-dependent PBE0 edges for the vibrating glass. The channel is two mirrored halves, whose backs are capped with hydrogen and face each other across a gap.", "check_against_measurements": {"summary": "Barriers for holes were compared with 18 photoemission values from three groups, mostly of simple oxides on GaN. A change of insulator within one group's values was 0.63 eV off, against 1.03 eV for predicting no change, but among the metal oxides alone it was hardly better than predicting no change. Barriers for electrons failed the same check (1.6 eV off, no better than no change), and oxynitrides, the interface's own dipole and the other properties are unchecked.", "properties": {"barrier for holes": {"bar": "missed, with an error in a change of 0.63 eV, where 0.5 was allowed and predicting no change gives 1.03", "least_change_taken_as_resolved": "0.65 eV"}}, "failed": {"barrier for electrons": "an error in a change of 1.63 eV, against a bar of 0.50 and 1.60 for predicting no change"}}, "known_limit": "Against 12 measured cases on GaN and SiC, ten of this method's conduction edges were within about 0.8 eV, as often high as low. MgO's was about 3 eV too low, and that of an oxide of Al and Ti 1.5 eV too high. So a change in the barrier for electrons between insulators was no better than predicting none.", "caveats": ["By our own rule, a cell is partly crystallised if its cations' strongest Bragg peak is over half a perfect crystal's. Glassy ones have 0.15 to 0.4 of it, and some lie between.", "The hybrid's gaps of these glasses can miss those of real films by about 2 eV either way. Silica's is 9.9 eV against a measured 8.9 (Afanas'ev and Stesmans, 2000), and MgO's barriers on GaN are 2.3 eV for holes and 0.1 for electrons, against a measured 1.2 and 2.8 (Supardan and colleagues, 2019)."], "quench_ps": 13.8, "partly_crystallised": false, "strongest_bragg_peak_of_the_cations": 0.415, "barriers_ev": {"electrons": 1.714, "holes": 0.975}, "r2scan_gap_at_one_k_point_ev": 2.248, "largest_force_left_ev_angstrom": 0.035, "structure_from_learned_potential": {"lattice_angstrom": [[9.567, 5.524, 0.0], [-9.567, 5.524, 0.0], [0.0, 0.0, 46.468]], "sites_fractional": [["Ga", 0.006, 0.5076, 0.6022], ["Ga", 0.1727, 0.8397, 0.6071], ["Ga", 0.0042, 0.0018, 0.6054], ["Ga", 0.169, 0.3358, 0.5959], ["Ga", 0.3359, 0.6707, 0.6058], ["Ga", 0.3428, 0.1725, 0.6016], ["Ga", 0.5135, 0.5037, 0.6065], ["Ga", 0.67, 0.8339, 0.6034], ["Ga", 0.5054, 0.0085, 0.6023], ["Ga", 0.6779, 0.3396, 0.6042], ["Ga", 0.8416, 0.6787, 0.6047], ["Ga", 0.8367, 0.1623, 0.6059], ["N", 0.1743, 0.6743, 0.5903], ["N", 0.3361, 0.0021, 0.5894], ["N", 0.1718, 0.1697, 0.5899], ["N", 0.3406, 0.5035, 0.592], ["N", 0.5015, 0.8367, 0.5907], ["N", 0.5106, 0.3395, 0.5898], ["N", 0.6698, 0.6685, 0.5897], ["N", 0.8386, 0.0004, 0.59], ["N", 0.6762, 0.1727, 0.59], ["N", 0.8379, 0.5075, 0.5902], ["N", 0.01, 0.8405, 0.5902], ["N", 0.0012, 0.3345, 0.5897], ["Ga", 0.1683, 0.669, 0.5484], ["Ga", 0.3327, 0.9986, 0.5479], ["Ga", 0.1665, 0.1644, 0.5471], ["Ga", 0.337, 0.5031, 0.5479], ["Ga", 0.5003, 0.8338, 0.5484], ["Ga", 0.5023, 0.335, 0.548], ["Ga", 0.6675, 0.6669, 0.5482], ["Ga", 0.8342, 0.0, 0.5483], ["Ga", 0.6682, 0.1678, 0.5481], ["Ga", 0.833, 0.5012, 0.5482], ["Ga", 0.0017, 0.834, 0.5486], ["Ga", 0.9976, 0.3329, 0.5472], ["N", 0.0, 0.5, 0.5341], ["N", 0.1667, 0.8333, 0.5341], ["N", 0.0, 0.0, 0.5341], ["N", 0.1667, 0.3333, 0.5341], ["N", 0.3333, 0.6667, 0.5341], ["N", 0.3333, 0.1667, 0.5341], ["N", 0.5, 0.5, 0.5341], ["N", 0.6667, 0.8333, 0.5341], ["N", 0.5, 0.0, 0.5341], ["N", 0.6667, 0.3333, 0.5341], ["N", 0.8333, 0.6667, 0.5341], ["N", 0.8333, 0.1667, 0.5341], ["Ga", 0.0, 0.5, 0.492], ["Ga", 0.1667, 0.8333, 0.492], ["Ga", 0.0, 0.0, 0.492], ["Ga", 0.1667, 0.3333, 0.492], ["Ga", 0.3333, 0.6667, 0.492], ["Ga", 0.3333, 0.1667, 0.492], ["Ga", 0.5, 0.5, 0.492], ["Ga", 0.6667, 0.8333, 0.492], ["Ga", 0.5, 0.0, 0.492], ["Ga", 0.6667, 0.3333, 0.492], ["Ga", 0.8333, 0.6667, 0.492], ["Ga", 0.8333, 0.1667, 0.492], ["N", 0.1667, 0.6667, 0.4782], ["N", 0.3333, 1.0, 0.4782], ["N", 0.1667, 0.1667, 0.4782], ["N", 0.3333, 0.5, 0.4782], ["N", 0.5, 0.8333, 0.4782], ["N", 0.5, 0.3333, 0.4782], ["N", 0.6667, 0.6667, 0.4782], ["N", 0.8333, 1.0, 0.4782], ["N", 0.6667, 0.1667, 0.4782], ["N", 0.8333, 0.5, 0.4782], ["N", 0.0, 0.8333, 0.4782], ["N", 1.0, 0.3333, 0.4782], ["Ga", 0.1667, 0.6667, 0.4361], ["Ga", 0.3333, 1.0, 0.4361], ["Ga", 0.1667, 0.1667, 0.4361], ["Ga", 0.3333, 0.5, 0.4361], ["Ga", 0.5, 0.8333, 0.4361], ["Ga", 0.5, 0.3333, 0.4361], ["Ga", 0.6667, 0.6667, 0.4361], ["Ga", 0.8333, 1.0, 0.4361], ["Ga", 0.6667, 0.1667, 0.4361], ["Ga", 0.8333, 0.5, 0.4361], ["Ga", 0.0, 0.8333, 0.4361], ["Ga", 1.0, 0.3333, 0.4361], ["N", 0.0, 0.5, 0.4224], ["N", 0.1667, 0.8333, 0.4224], ["N", 0.0, 0.0, 0.4224], ["N", 0.1667, 0.3333, 0.4224], ["N", 0.3333, 0.6667, 0.4224], ["N", 0.3333, 0.1667, 0.4224], ["N", 0.5, 0.5, 0.4224], ["N", 0.6667, 0.8333, 0.4224], ["N", 0.5, 0.0, 0.4224], ["N", 0.6667, 0.3333, 0.4224], ["N", 0.8333, 0.6667, 0.4224], ["N", 0.8333, 0.1667, 0.4224], ["Ga", 0.0, 0.5, 0.3802], ["Ga", 0.1667, 0.8333, 0.3802], ["Ga", 0.0, 0.0, 0.3802], ["Ga", 0.1667, 0.3333, 0.3802], ["Ga", 0.3333, 0.6667, 0.3802], ["Ga", 0.3333, 0.1667, 0.3802], ["Ga", 0.5, 0.5, 0.3802], ["Ga", 0.6667, 0.8333, 0.3802], ["Ga", 0.5, 0.0, 0.3802], ["Ga", 0.6667, 0.3333, 0.3802], ["Ga", 0.8333, 0.6667, 0.3802], ["Ga", 0.8333, 0.1667, 0.3802], ["N", 0.1667, 0.6667, 0.3665], ["N", 0.3333, 1.0, 0.3665], ["N", 0.1667, 0.1667, 0.3665], ["N", 0.3333, 0.5, 0.3665], ["N", 0.5, 0.8333, 0.3665], ["N", 0.5, 0.3333, 0.3665], ["N", 0.6667, 0.6667, 0.3665], ["N", 0.8333, 1.0, 0.3665], ["N", 0.6667, 0.1667, 0.3665], ["N", 0.8333, 0.5, 0.3665], ["N", 0.0, 0.8333, 0.3665], ["N", 1.0, 0.3333, 0.3665], ["H", 0.3333, 1.0, 0.3445], ["H", 0.1667, 0.1667, 0.3445], ["H", 0.3333, 0.5, 0.3445], ["H", 0.5, 0.8333, 0.3445], ["H", 0.6667, 0.6667, 0.3445], ["H", 0.6667, 0.1667, 0.3445], ["H", 0.8333, 0.5, 0.3445], ["H", 0.0, 0.8333, 0.3445], ["H", 1.0, 0.3333, 0.3445], ["Ga", 0.9881, 0.4898, 0.9997], ["Ga", 0.1603, 0.8306, 0.9977], ["Ga", 0.995, 0.9942, 0.0], ["Ga", 0.1605, 0.3298, 0.9989], ["Ga", 0.3287, 0.6639, 0.007], ["Ga", 0.3282, 0.1634, 0.9991], ["Ga", 0.4943, 0.4982, 0.0009], ["Ga", 0.6647, 0.8357, 0.998], ["Ga", 0.4901, 0.9976, 0.9973], ["Ga", 0.662, 0.3301, 0.0087], ["Ga", 0.8225, 0.6616, 0.9968], ["Ga", 0.8316, 0.1619, 0.0002], ["N", 0.1583, 0.6608, 0.0127], ["N", 0.3263, 0.9956, 0.0132], ["N", 0.1633, 0.1653, 0.0134], ["N", 0.3265, 0.496, 0.0147], ["N", 0.4956, 0.834, 0.0131], ["N", 0.4948, 0.3309, 0.0147], ["N", 0.6619, 0.6672, 0.013], ["N", 0.8286, 0.996, 0.0144], ["N", 0.6607, 0.1608, 0.0135], ["N", 0.8278, 0.4998, 0.0145], ["N", 0.9923, 0.8227, 0.0132], ["N", 0.9957, 0.33, 0.0142], ["Ga", 0.1641, 0.6666, 0.056], ["Ga", 0.3323, 0.9993, 0.0551], ["Ga", 0.1659, 0.1662, 0.0553], ["Ga", 0.3321, 0.4979, 0.0568], ["Ga", 0.5018, 0.8353, 0.056], ["Ga", 0.4972, 0.3327, 0.057], ["Ga", 0.6675, 0.6678, 0.0551], ["Ga", 0.8332, 0.9991, 0.0558], ["Ga", 0.6662, 0.1637, 0.0564], ["Ga", 0.8347, 0.5028, 0.0566], ["Ga", 0.9989, 0.8317, 0.055], ["Ga", 1.0, 0.3328, 0.0558], ["N", 0.0, 0.5, 0.0697], ["N", 0.1667, 0.8333, 0.0697], ["N", 0.0, 0.0, 0.0697], ["N", 0.1667, 0.3333, 0.0697], ["N", 0.3333, 0.6667, 0.0697], ["N", 0.3333, 0.1667, 0.0697], ["N", 0.5, 0.5, 0.0697], ["N", 0.6667, 0.8333, 0.0697], ["N", 0.5, 0.0, 0.0697], ["N", 0.6667, 0.3333, 0.0697], ["N", 0.8333, 0.6667, 0.0697], ["N", 0.8333, 0.1667, 0.0697], ["Ga", 0.0, 0.5, 0.1118], ["Ga", 0.1667, 0.8333, 0.1118], ["Ga", 0.0, 0.0, 0.1118], ["Ga", 0.1667, 0.3333, 0.1118], ["Ga", 0.3333, 0.6667, 0.1118], ["Ga", 0.3333, 0.1667, 0.1118], ["Ga", 0.5, 0.5, 0.1118], ["Ga", 0.6667, 0.8333, 0.1118], ["Ga", 0.5, 0.0, 0.1118], ["Ga", 0.6667, 0.3333, 0.1118], ["Ga", 0.8333, 0.6667, 0.1118], ["Ga", 0.8333, 0.1667, 0.1118], ["N", 0.1667, 0.6667, 0.1256], ["N", 0.3333, 1.0, 0.1256], ["N", 0.1667, 0.1667, 0.1256], ["N", 0.3333, 0.5, 0.1256], ["N", 0.5, 0.8333, 0.1256], ["N", 0.5, 0.3333, 0.1256], ["N", 0.6667, 0.6667, 0.1256], ["N", 0.8333, 1.0, 0.1256], ["N", 0.6667, 0.1667, 0.1256], ["N", 0.8333, 0.5, 0.1256], ["N", 0.0, 0.8333, 0.1256], ["N", 1.0, 0.3333, 0.1256], ["Ga", 0.1667, 0.6667, 0.1677], ["Ga", 0.3333, 1.0, 0.1677], ["Ga", 0.1667, 0.1667, 0.1677], ["Ga", 0.3333, 0.5, 0.1677], ["Ga", 0.5, 0.8333, 0.1677], ["Ga", 0.5, 0.3333, 0.1677], ["Ga", 0.6667, 0.6667, 0.1677], ["Ga", 0.8333, 1.0, 0.1677], ["Ga", 0.6667, 0.1667, 0.1677], ["Ga", 0.8333, 0.5, 0.1677], ["Ga", 0.0, 0.8333, 0.1677], ["Ga", 1.0, 0.3333, 0.1677], ["N", 0.0, 0.5, 0.1814], ["N", 0.1667, 0.8333, 0.1814], ["N", 0.0, 0.0, 0.1814], ["N", 0.1667, 0.3333, 0.1814], ["N", 0.3333, 0.6667, 0.1814], ["N", 0.3333, 0.1667, 0.1814], ["N", 0.5, 0.5, 0.1814], ["N", 0.6667, 0.8333, 0.1814], ["N", 0.5, 0.0, 0.1814], ["N", 0.6667, 0.3333, 0.1814], ["N", 0.8333, 0.6667, 0.1814], ["N", 0.8333, 0.1667, 0.1814], ["Ga", 0.0, 0.5, 0.2236], ["Ga", 0.1667, 0.8333, 0.2236], ["Ga", 0.0, 0.0, 0.2236], ["Ga", 0.1667, 0.3333, 0.2236], ["Ga", 0.3333, 0.6667, 0.2236], ["Ga", 0.3333, 0.1667, 0.2236], ["Ga", 0.5, 0.5, 0.2236], ["Ga", 0.6667, 0.8333, 0.2236], ["Ga", 0.5, 0.0, 0.2236], ["Ga", 0.6667, 0.3333, 0.2236], ["Ga", 0.8333, 0.6667, 0.2236], ["Ga", 0.8333, 0.1667, 0.2236], ["N", 0.1667, 0.6667, 0.2373], ["N", 0.3333, 1.0, 0.2373], ["N", 0.1667, 0.1667, 0.2373], ["N", 0.3333, 0.5, 0.2373], ["N", 0.5, 0.8333, 0.2373], ["N", 0.5, 0.3333, 0.2373], ["N", 0.6667, 0.6667, 0.2373], ["N", 0.8333, 1.0, 0.2373], ["N", 0.6667, 0.1667, 0.2373], ["N", 0.8333, 0.5, 0.2373], ["N", 0.0, 0.8333, 0.2373], ["N", 1.0, 0.3333, 0.2373], ["H", 0.3333, 1.0, 0.2593], ["H", 0.1667, 0.1667, 0.2593], ["H", 0.3333, 0.5, 0.2593], ["H", 0.5, 0.8333, 0.2593], ["H", 0.6667, 0.6667, 0.2593], ["H", 0.6667, 0.1667, 0.2593], ["H", 0.8333, 0.5, 0.2593], ["H", 0.0, 0.8333, 0.2593], ["H", 1.0, 0.3333, 0.2593], ["Y", 0.3131, 0.3191, 0.9332], ["Y", 0.9639, 0.7019, 0.8003], ["O", 0.4564, 0.0797, 0.8162], ["O", 0.8465, 0.7108, 0.6429], ["Y", 0.6069, 0.6544, 0.9332], ["O", 0.5233, 0.4975, 0.646], ["O", 0.0789, 0.4311, 0.8005], ["O", 0.0712, 0.923, 0.7872], ["Y", 0.9845, 0.3272, 0.9328], ["Y", 0.3508, 0.4873, 0.6709], ["Y", 0.66, 0.0264, 0.9331], ["O", 0.3485, 0.7931, 0.7017], ["Y", 0.4757, 0.7418, 0.7331], ["Al", 0.2598, 0.558, 0.8958], ["Y", 0.549, 0.2942, 0.7933], ["O", 0.4294, 0.6607, 0.9104], ["O", 0.8045, 0.7563, 0.8138], ["O", 0.5486, 0.4774, 0.7738], ["Y", 0.8954, 0.3366, 0.6694], ["O", 0.6585, 0.4352, 0.719], ["O", 0.1453, 0.1631, 0.8179], ["O", 0.8304, 0.1571, 0.9613], ["O", 0.383, 0.7048, 0.776], ["O", 0.7916, 0.5113, 0.8939], ["Y", 0.0867, 0.2706, 0.7139], ["O", 0.2356, 0.3869, 0.8903], ["O", 0.1795, 0.1098, 0.9104], ["O", 0.6714, 0.7966, 0.7602], ["O", 0.6131, 0.3769, 0.8421], ["O", 0.3612, 0.4812, 0.8206], ["Y", 0.987, 0.6496, 0.9352], ["O", 0.6033, 0.6421, 0.8538], ["Y", 0.8321, 0.8971, 0.6729], ["O", 0.7865, 0.7221, 0.6996], ["O", 0.9149, 0.5944, 0.8439], ["O", 0.3825, 0.1519, 0.7567], ["O", 0.8491, 0.1579, 0.6447], ["O", 0.1086, 0.5612, 0.9088], ["O", 0.9418, 0.4636, 0.9613], ["Y", 0.4301, 0.3315, 0.7244], ["O", 0.747, 0.0504, 0.7945], ["Y", 0.2016, 0.331, 0.79], ["Y", 0.1371, 0.7343, 0.8703], ["Y", 0.2241, 0.011, 0.8246], ["O", 0.1315, 0.4423, 0.6845], ["O", 0.2838, 0.6503, 0.8635], ["O", 0.6569, 0.9046, 0.701], ["Y", 0.8655, 0.2646, 0.8105], ["O", 0.7792, 0.2516, 0.9112], ["O", 0.011, 0.794, 0.9012], ["Y", 0.9584, 0.9609, 0.9197], ["Y", 0.5244, 0.9443, 0.7937], ["O", 0.7426, 0.3172, 0.7805], ["O", 0.9205, 0.5286, 0.6937], ["Y", 0.1197, 0.0403, 0.7474], ["O", 0.9707, 0.0424, 0.7112], ["O", 0.2355, 0.29, 0.7466], ["O", 0.5187, 0.4413, 0.9085], ["Y", 0.5398, 0.789, 0.8716], ["Y", 0.7785, 0.0318, 0.741], ["Al", 0.815, 0.1629, 0.8769], ["Y", 0.719, 0.6415, 0.7411], ["O", 0.8913, 0.6184, 0.7587], ["O", 0.9354, 0.1414, 0.9013], ["O", 0.3671, 0.178, 0.6405], ["O", 0.3155, 0.9315, 0.8808], ["O", 0.0235, 0.017, 0.6446], ["O", 0.1868, 0.8499, 0.647], ["Y", 0.5728, 0.6554, 0.8038], ["Y", 0.3019, 0.007, 0.9282], ["O", 0.0197, 0.9363, 0.851], ["O", 0.7898, 0.6214, 0.957], ["O", 0.6805, 0.3318, 0.6464], ["O", 0.1629, 0.8177, 0.9582], ["O", 0.4885, 0.0067, 0.958], ["O", 0.4662, 0.1625, 0.6924], ["Y", 0.7372, 0.5465, 0.6722], ["O", 0.1819, 0.9495, 0.7129], ["O", 0.8715, 0.2531, 0.7185], ["O", 0.4991, 0.1749, 0.9097], ["O", 0.9834, 0.1241, 0.7682], ["Y", 0.266, 0.6301, 0.8161], ["O", 0.6519, 0.8429, 0.9588], ["Y", 0.8293, 0.7337, 0.865], ["O", 0.4614, 0.5519, 0.7119], ["Y", 0.393, 0.0017, 0.7241], ["O", 0.9098, 0.14, 0.8454], ["O", 0.988, 0.968, 0.9624], ["O", 0.6589, 0.8337, 0.6424], ["Y", 0.917, 0.9933, 0.809], ["O", 0.1781, 0.7779, 0.8221], ["Y", 0.197, 0.0491, 0.6706], ["Y", 0.6596, 0.3632, 0.9258], ["O", 0.158, 0.342, 0.9595], ["O", 0.4722, 0.4874, 0.9626], ["Y", 0.1139, 0.1684, 0.8674], ["O", 0.5184, 0.0393, 0.6423], ["O", 0.5068, 0.7975, 0.826], ["O", 0.0087, 0.5119, 0.6408], ["O", 0.3338, 0.1913, 0.8561], ["Al", 0.5152, 0.1864, 0.6562], ["Y", 0.4507, 0.4223, 0.8624], ["Y", 0.5133, 0.8692, 0.6655], ["O", 0.5487, 0.9749, 0.7477], ["Al", 0.7792, 0.4389, 0.8592], ["O", 0.3487, 0.1765, 0.9604], ["Y", 0.1418, 0.6639, 0.6737], ["Y", 0.8333, 0.4228, 0.7363], ["O", 0.6381, 0.0164, 0.8809], ["Y", 0.5018, 0.1229, 0.8655], ["O", 0.7429, 0.8157, 0.8992], ["O", 0.787, 0.2848, 0.8542], ["O", 0.337, 0.6661, 0.6463], ["O", 0.264, 0.2701, 0.689]]}, "structure_after_r2scan": {"lattice_angstrom": [[9.567, 5.524, 0.0], [-9.567, 5.524, 0.0], [0.0, 0.0, 46.468]], "sites_fractional": [["Ga", 0.0059, 0.5069, 0.6024], ["Ga", 0.1725, 0.839, 0.6071], ["Ga", 0.004, 0.0011, 0.6057], ["Ga", 0.1684, 0.3349, 0.5962], ["Ga", 0.3359, 0.67, 0.6058], ["Ga", 0.3422, 0.1716, 0.6017], ["Ga", 0.513, 0.5031, 0.6065], ["Ga", 0.6705, 0.8339, 0.6036], ["Ga", 0.5053, 0.0077, 0.6024], ["Ga", 0.6772, 0.3387, 0.6043], ["Ga", 0.8411, 0.6777, 0.6048], ["Ga", 0.8366, 0.1627, 0.6057], ["N", 0.1742, 0.6737, 0.5904], ["N", 0.3362, 0.0016, 0.5894], ["N", 0.1715, 0.1688, 0.59], ["N", 0.3404, 0.5029, 0.5919], ["N", 0.5019, 0.8365, 0.5907], ["N", 0.5101, 0.3387, 0.5898], ["N", 0.6697, 0.6684, 0.5897], ["N", 0.8389, 0.0003, 0.59], ["N", 0.6755, 0.1722, 0.5899], ["N", 0.8376, 0.5066, 0.5903], ["N", 0.0096, 0.8399, 0.5903], ["N", 0.0012, 0.3346, 0.5895], ["Ga", 0.1684, 0.6691, 0.5486], ["Ga", 0.3327, 0.9985, 0.548], ["Ga", 0.1664, 0.1643, 0.5473], ["Ga", 0.337, 0.503, 0.5481], ["Ga", 0.5004, 0.8339, 0.5485], ["Ga", 0.5023, 0.335, 0.5482], ["Ga", 0.6675, 0.6669, 0.5484], ["Ga", 0.8342, 0.9999, 0.5485], ["Ga", 0.6681, 0.1678, 0.5482], ["Ga", 0.833, 0.5012, 0.5484], ["Ga", 0.0016, 0.834, 0.5487], ["Ga", 0.9976, 0.333, 0.5473], ["N", 0.0, 0.5, 0.5341], ["N", 0.1667, 0.8333, 0.5341], ["N", 0.0, 0.0, 0.5341], ["N", 0.1667, 0.3333, 0.5341], ["N", 0.3333, 0.6667, 0.5341], ["N", 0.3333, 0.1667, 0.5341], ["N", 0.5, 0.5, 0.5341], ["N", 0.6667, 0.8333, 0.5341], ["N", 0.5, 0.0, 0.5341], ["N", 0.6667, 0.3333, 0.5341], ["N", 0.8333, 0.6667, 0.5341], ["N", 0.8333, 0.1667, 0.5341], ["Ga", 0.0, 0.5, 0.492], ["Ga", 0.1667, 0.8333, 0.492], ["Ga", 0.0, 0.0, 0.492], ["Ga", 0.1667, 0.3333, 0.492], ["Ga", 0.3333, 0.6667, 0.492], ["Ga", 0.3333, 0.1667, 0.492], ["Ga", 0.5, 0.5, 0.492], ["Ga", 0.6667, 0.8333, 0.492], ["Ga", 0.5, 0.0, 0.492], ["Ga", 0.6667, 0.3333, 0.492], ["Ga", 0.8333, 0.6667, 0.492], ["Ga", 0.8333, 0.1667, 0.492], ["N", 0.1667, 0.6667, 0.4782], ["N", 0.3333, 1.0, 0.4782], ["N", 0.1667, 0.1667, 0.4782], ["N", 0.3333, 0.5, 0.4782], ["N", 0.5, 0.8333, 0.4782], ["N", 0.5, 0.3333, 0.4782], ["N", 0.6667, 0.6667, 0.4782], ["N", 0.8333, 1.0, 0.4782], ["N", 0.6667, 0.1667, 0.4782], ["N", 0.8333, 0.5, 0.4782], ["N", 0.0, 0.8333, 0.4782], ["N", 1.0, 0.3333, 0.4782], ["Ga", 0.1667, 0.6667, 0.4361], ["Ga", 0.3333, 1.0, 0.4361], ["Ga", 0.1667, 0.1667, 0.4361], ["Ga", 0.3333, 0.5, 0.4361], ["Ga", 0.5, 0.8333, 0.4361], ["Ga", 0.5, 0.3333, 0.4361], ["Ga", 0.6667, 0.6667, 0.4361], ["Ga", 0.8333, 1.0, 0.4361], ["Ga", 0.6667, 0.1667, 0.4361], ["Ga", 0.8333, 0.5, 0.4361], ["Ga", 0.0, 0.8333, 0.4361], ["Ga", 1.0, 0.3333, 0.4361], ["N", 0.0, 0.5, 0.4224], ["N", 0.1667, 0.8333, 0.4224], ["N", 0.0, 0.0, 0.4224], ["N", 0.1667, 0.3333, 0.4224], ["N", 0.3333, 0.6667, 0.4224], ["N", 0.3333, 0.1667, 0.4224], ["N", 0.5, 0.5, 0.4224], ["N", 0.6667, 0.8333, 0.4224], ["N", 0.5, 0.0, 0.4224], ["N", 0.6667, 0.3333, 0.4224], ["N", 0.8333, 0.6667, 0.4224], ["N", 0.8333, 0.1667, 0.4224], ["Ga", 0.0, 0.5, 0.3802], ["Ga", 0.1667, 0.8333, 0.3802], ["Ga", 0.0, 0.0, 0.3802], ["Ga", 0.1667, 0.3333, 0.3802], ["Ga", 0.3333, 0.6667, 0.3802], ["Ga", 0.3333, 0.1667, 0.3802], ["Ga", 0.5, 0.5, 0.3802], ["Ga", 0.6667, 0.8333, 0.3802], ["Ga", 0.5, 0.0, 0.3802], ["Ga", 0.6667, 0.3333, 0.3802], ["Ga", 0.8333, 0.6667, 0.3802], ["Ga", 0.8333, 0.1667, 0.3802], ["N", 0.1667, 0.6667, 0.3665], ["N", 0.3333, 1.0, 0.3665], ["N", 0.1667, 0.1667, 0.3665], ["N", 0.3333, 0.5, 0.3665], ["N", 0.5, 0.8333, 0.3665], ["N", 0.5, 0.3333, 0.3665], ["N", 0.6667, 0.6667, 0.3665], ["N", 0.8333, 1.0, 0.3665], ["N", 0.6667, 0.1667, 0.3665], ["N", 0.8333, 0.5, 0.3665], ["N", 0.0, 0.8333, 0.3665], ["N", 1.0, 0.3333, 0.3665], ["H", 0.3333, 1.0, 0.3445], ["H", 0.1667, 0.1667, 0.3445], ["H", 0.3333, 0.5, 0.3445], ["H", 0.5, 0.8333, 0.3445], ["H", 0.6667, 0.6667, 0.3445], ["H", 0.6667, 0.1667, 0.3445], ["H", 0.8333, 0.5, 0.3445], ["H", 0.0, 0.8333, 0.3445], ["H", 1.0, 0.3333, 0.3445], ["Ga", 0.9885, 0.4892, 0.9995], ["Ga", 0.1615, 0.8313, 0.9978], ["Ga", 0.9947, 0.9936, 0.9995], ["Ga", 0.1607, 0.329, 0.9988], ["Ga", 0.3291, 0.6635, 0.0064], ["Ga", 0.3293, 0.1635, 0.999], ["Ga", 0.4945, 0.4987, 0.0006], ["Ga", 0.6652, 0.8359, 0.9975], ["Ga", 0.4902, 0.9964, 0.9972], ["Ga", 0.6623, 0.3301, 0.0083], ["Ga", 0.8229, 0.6608, 0.9966], ["Ga", 0.8311, 0.162, 0.9998], ["N", 0.1589, 0.6607, 0.0126], ["N", 0.3272, 0.996, 0.0133], ["N", 0.1633, 0.1641, 0.0133], ["N", 0.3263, 0.4956, 0.0147], ["N", 0.4961, 0.8332, 0.0131], ["N", 0.4954, 0.3315, 0.0146], ["N", 0.6628, 0.6675, 0.0128], ["N", 0.829, 0.9965, 0.0141], ["N", 0.6604, 0.1606, 0.0135], ["N", 0.8285, 0.4996, 0.0144], ["N", 0.9929, 0.8229, 0.013], ["N", 0.9957, 0.3294, 0.0141], ["Ga", 0.1642, 0.6666, 0.0557], ["Ga", 0.3324, 0.9993, 0.055], ["Ga", 0.1658, 0.166, 0.0551], ["Ga", 0.3319, 0.4979, 0.0566], ["Ga", 0.5018, 0.8351, 0.0557], ["Ga", 0.4973, 0.3328, 0.0567], ["Ga", 0.6677, 0.668, 0.0548], ["Ga", 0.8332, 0.9992, 0.0555], ["Ga", 0.6661, 0.1637, 0.0562], ["Ga", 0.8347, 0.5028, 0.0564], ["Ga", 0.9988, 0.8317, 0.0548], ["Ga", 0.9999, 0.3327, 0.0556], ["N", 0.0, 0.5, 0.0697], ["N", 0.1667, 0.8333, 0.0697], ["N", 0.0, 0.0, 0.0697], ["N", 0.1667, 0.3333, 0.0697], ["N", 0.3333, 0.6667, 0.0697], ["N", 0.3333, 0.1667, 0.0697], ["N", 0.5, 0.5, 0.0697], ["N", 0.6667, 0.8333, 0.0697], ["N", 0.5, 0.0, 0.0697], ["N", 0.6667, 0.3333, 0.0697], ["N", 0.8333, 0.6667, 0.0697], ["N", 0.8333, 0.1667, 0.0697], ["Ga", 0.0, 0.5, 0.1118], ["Ga", 0.1667, 0.8333, 0.1118], ["Ga", 0.0, 0.0, 0.1118], ["Ga", 0.1667, 0.3333, 0.1118], ["Ga", 0.3333, 0.6667, 0.1118], ["Ga", 0.3333, 0.1667, 0.1118], ["Ga", 0.5, 0.5, 0.1118], ["Ga", 0.6667, 0.8333, 0.1118], ["Ga", 0.5, 0.0, 0.1118], ["Ga", 0.6667, 0.3333, 0.1118], ["Ga", 0.8333, 0.6667, 0.1118], ["Ga", 0.8333, 0.1667, 0.1118], ["N", 0.1667, 0.6667, 0.1256], ["N", 0.3333, 1.0, 0.1256], ["N", 0.1667, 0.1667, 0.1256], ["N", 0.3333, 0.5, 0.1256], ["N", 0.5, 0.8333, 0.1256], ["N", 0.5, 0.3333, 0.1256], ["N", 0.6667, 0.6667, 0.1256], ["N", 0.8333, 1.0, 0.1256], ["N", 0.6667, 0.1667, 0.1256], ["N", 0.8333, 0.5, 0.1256], ["N", 0.0, 0.8333, 0.1256], ["N", 1.0, 0.3333, 0.1256], ["Ga", 0.1667, 0.6667, 0.1677], ["Ga", 0.3333, 1.0, 0.1677], ["Ga", 0.1667, 0.1667, 0.1677], ["Ga", 0.3333, 0.5, 0.1677], ["Ga", 0.5, 0.8333, 0.1677], ["Ga", 0.5, 0.3333, 0.1677], ["Ga", 0.6667, 0.6667, 0.1677], ["Ga", 0.8333, 1.0, 0.1677], ["Ga", 0.6667, 0.1667, 0.1677], ["Ga", 0.8333, 0.5, 0.1677], ["Ga", 0.0, 0.8333, 0.1677], ["Ga", 1.0, 0.3333, 0.1677], ["N", 0.0, 0.5, 0.1814], ["N", 0.1667, 0.8333, 0.1814], ["N", 0.0, 0.0, 0.1814], ["N", 0.1667, 0.3333, 0.1814], ["N", 0.3333, 0.6667, 0.1814], ["N", 0.3333, 0.1667, 0.1814], ["N", 0.5, 0.5, 0.1814], ["N", 0.6667, 0.8333, 0.1814], ["N", 0.5, 0.0, 0.1814], ["N", 0.6667, 0.3333, 0.1814], ["N", 0.8333, 0.6667, 0.1814], ["N", 0.8333, 0.1667, 0.1814], ["Ga", 0.0, 0.5, 0.2236], ["Ga", 0.1667, 0.8333, 0.2236], ["Ga", 0.0, 0.0, 0.2236], ["Ga", 0.1667, 0.3333, 0.2236], ["Ga", 0.3333, 0.6667, 0.2236], ["Ga", 0.3333, 0.1667, 0.2236], ["Ga", 0.5, 0.5, 0.2236], ["Ga", 0.6667, 0.8333, 0.2236], ["Ga", 0.5, 0.0, 0.2236], ["Ga", 0.6667, 0.3333, 0.2236], ["Ga", 0.8333, 0.6667, 0.2236], ["Ga", 0.8333, 0.1667, 0.2236], ["N", 0.1667, 0.6667, 0.2373], ["N", 0.3333, 1.0, 0.2373], ["N", 0.1667, 0.1667, 0.2373], ["N", 0.3333, 0.5, 0.2373], ["N", 0.5, 0.8333, 0.2373], ["N", 0.5, 0.3333, 0.2373], ["N", 0.6667, 0.6667, 0.2373], ["N", 0.8333, 1.0, 0.2373], ["N", 0.6667, 0.1667, 0.2373], ["N", 0.8333, 0.5, 0.2373], ["N", 0.0, 0.8333, 0.2373], ["N", 1.0, 0.3333, 0.2373], ["H", 0.3333, 1.0, 0.2593], ["H", 0.1667, 0.1667, 0.2593], ["H", 0.3333, 0.5, 0.2593], ["H", 0.5, 0.8333, 0.2593], ["H", 0.6667, 0.6667, 0.2593], ["H", 0.6667, 0.1667, 0.2593], ["H", 0.8333, 0.5, 0.2593], ["H", 0.0, 0.8333, 0.2593], ["H", 1.0, 0.3333, 0.2593], ["Y", 0.316, 0.3194, 0.9331], ["Y", 0.9681, 0.7025, 0.8], ["O", 0.4587, 0.08, 0.8164], ["O", 0.845, 0.7081, 0.6429], ["Y", 0.6096, 0.6546, 0.9328], ["O", 0.5227, 0.4974, 0.6459], ["O", 0.0815, 0.4308, 0.8002], ["O", 0.0743, 0.9236, 0.7878], ["Y", 0.9876, 0.3264, 0.9324], ["Y", 0.3515, 0.4871, 0.6713], ["Y", 0.6594, 0.0268, 0.9325], ["O", 0.3495, 0.7929, 0.7017], ["Y", 0.4761, 0.7423, 0.7334], ["Al", 0.2628, 0.5581, 0.8959], ["Y", 0.5494, 0.2933, 0.7933], ["O", 0.4327, 0.6607, 0.9102], ["O", 0.8085, 0.756, 0.8138], ["O", 0.5495, 0.4761, 0.7734], ["Y", 0.8975, 0.3368, 0.6698], ["O", 0.6598, 0.4341, 0.7188], ["O", 0.15, 0.1635, 0.8181], ["O", 0.8261, 0.1602, 0.961], ["O", 0.3779, 0.7106, 0.7753], ["O", 0.7891, 0.5098, 0.8922], ["Y", 0.0874, 0.2703, 0.7142], ["O", 0.2386, 0.3874, 0.8907], ["O", 0.183, 0.1093, 0.9106], ["O", 0.6696, 0.7934, 0.7604], ["O", 0.6141, 0.3795, 0.8409], ["O", 0.3635, 0.4817, 0.8204], ["Y", 0.9934, 0.651, 0.9355], ["O", 0.6056, 0.6419, 0.8537], ["Y", 0.8325, 0.8962, 0.6733], ["O", 0.7844, 0.7199, 0.6996], ["O", 0.9183, 0.5923, 0.8431], ["O", 0.3839, 0.1516, 0.7567], ["O", 0.8512, 0.1617, 0.6443], ["O", 0.1124, 0.5605, 0.9093], ["O", 0.9437, 0.4628, 0.9612], ["Y", 0.4313, 0.3321, 0.7247], ["O", 0.7485, 0.0478, 0.7946], ["Y", 0.2039, 0.3309, 0.7902], ["Y", 0.1398, 0.7332, 0.8701], ["Y", 0.2269, 0.0104, 0.8255], ["O", 0.1331, 0.4426, 0.6847], ["O", 0.2861, 0.6495, 0.8636], ["O", 0.6581, 0.9041, 0.7012], ["Y", 0.867, 0.2634, 0.8098], ["O", 0.7878, 0.2559, 0.9096], ["O", 0.0119, 0.7893, 0.901], ["Y", 0.961, 0.9581, 0.9189], ["Y", 0.5253, 0.9441, 0.7938], ["O", 0.7432, 0.3168, 0.7803], ["O", 0.9209, 0.5279, 0.6937], ["Y", 0.1234, 0.0421, 0.7482], ["O", 0.9724, 0.0424, 0.7115], ["O", 0.2368, 0.29, 0.7466], ["O", 0.5209, 0.4389, 0.9087], ["Y", 0.5424, 0.7887, 0.8712], ["Y", 0.7799, 0.0312, 0.7414], ["Al", 0.8182, 0.1645, 0.8766], ["Y", 0.7191, 0.6404, 0.7412], ["O", 0.8917, 0.6181, 0.7586], ["O", 0.9374, 0.139, 0.9011], ["O", 0.3663, 0.1761, 0.6405], ["O", 0.3174, 0.9325, 0.8802], ["O", 0.0242, 0.0165, 0.6448], ["O", 0.1861, 0.8489, 0.6469], ["Y", 0.5773, 0.6544, 0.8041], ["Y", 0.3073, 0.0084, 0.9278], ["O", 0.0205, 0.9372, 0.852], ["O", 0.7911, 0.618, 0.9569], ["O", 0.6791, 0.3307, 0.6462], ["O", 0.1652, 0.8206, 0.9584], ["O", 0.4871, 0.0013, 0.9581], ["O", 0.4652, 0.1596, 0.6924], ["Y", 0.7362, 0.5445, 0.6725], ["O", 0.1832, 0.9503, 0.7135], ["O", 0.8728, 0.2527, 0.7186], ["O", 0.5086, 0.1713, 0.9104], ["O", 0.9863, 0.1257, 0.7688], ["Y", 0.2685, 0.6301, 0.8159], ["O", 0.6518, 0.843, 0.9584], ["Y", 0.831, 0.73, 0.8647], ["O", 0.4628, 0.5521, 0.712], ["Y", 0.3937, 0.0006, 0.7245], ["O", 0.9157, 0.1457, 0.8454], ["O", 0.9821, 0.9644, 0.962], ["O", 0.6611, 0.8363, 0.6424], ["Y", 0.9208, 0.9941, 0.8096], ["O", 0.1812, 0.7793, 0.8225], ["Y", 0.1976, 0.0482, 0.6711], ["Y", 0.6669, 0.3661, 0.925], ["O", 0.1585, 0.3388, 0.9596], ["O", 0.4706, 0.491, 0.9626], ["Y", 0.1169, 0.1695, 0.8675], ["O", 0.5177, 0.0373, 0.6422], ["O", 0.5077, 0.7946, 0.8255], ["O", 0.0104, 0.5108, 0.6409], ["O", 0.3375, 0.1921, 0.8568], ["Al", 0.5145, 0.1843, 0.6562], ["Y", 0.4531, 0.4232, 0.8624], ["Y", 0.5138, 0.8682, 0.6659], ["O", 0.5511, 0.9754, 0.7477], ["Al", 0.7798, 0.4375, 0.8578], ["O", 0.353, 0.1778, 0.9604], ["Y", 0.1423, 0.6632, 0.674], ["Y", 0.8347, 0.4226, 0.7364], ["O", 0.6419, 0.0157, 0.8808], ["Y", 0.5058, 0.1242, 0.8653], ["O", 0.7459, 0.8135, 0.8989], ["O", 0.7816, 0.2798, 0.8531], ["O", 0.3381, 0.6658, 0.6462], ["O", 0.2656, 0.2708, 0.6891]]}, "definitions": "The barrier for holes is the channel's valence edge less the insulator's, and that for electrons is the insulator's conduction edge less the channel's. By our own rule, the glass's valence edge passes over one filled level for every 20 anions, which in oxides usually puts it 0.2 to 0.7 eV under the highest, and with nitrogen can put it further. Its conduction edge passes over up to as many empty levels that are spread over fewer than ten atoms.", "run_times": ["r²SCAN and HSE06 on the channel's crystal (4 atoms): 11 s on 16 vCPUs (Intel Xeon).", "melt, quench and vibrations of the glass with PET-MAD, 6 runs (100 atoms): 1,407 to 1,757 s each on 4 vCPUs (AMD EPYC).", "r²SCAN relaxation of the glass in the DFT code, 6 runs (100 atoms): 154 to 314 s each on 16 vCPUs (AMD EPYC).", "levels of the glass in the DFT code, once with HSE06 and twice with dielectric-dependent PBE0, 6 runs (100 atoms): 286 to 358 s each on 16 vCPUs (AMD EPYC, Intel Xeon).", "melt and quench of the insulator on the channel with PET-MAD, 10 runs (282 atoms): 1,292 to 1,798 s each on 16 vCPUs (AMD EPYC, Intel Xeon).", "r²SCAN relaxation of the stack in the DFT code, 10 runs (372 atoms): 326 to 646 s each on 16 vCPUs (AMD EPYC, Intel Xeon)."]}